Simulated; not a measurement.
{"formula": "Ba4TeSeS2", "space_group": "P2/m", "property": "lattice thermal conductivity", "of": {"temperature_K": 600}, "method": {"name": "the phonons' Boltzmann equation with three-phonon, four-phonon and isotope scattering, and wave-like tunnelling between branches, on forces from r²SCAN+rVV10", "program": "The DFT code, phono3py 4.13 and FourPhonon 1.3, with our own scripts for the force constants", "known_error": "In our test of r²SCAN near 300 K on 7 crystals with such strongly damped phonons, it was typically a factor of 1.4 from the measured value, and mostly too low."}, "notes": ["Te and Se are ordered here on sites with like surroundings, over which a real sample may mix them at random. The conductivity is the ordered model's. Scattering by disorder is left out, so the disordered alloy's may be several times lower, above all where it mixes unlike masses.", "The conductivity is a mean over directions, for the perfect lattice as it is at 0 K, whether or not that survives to this temperature.", "The force constants were fitted to the forces in 178 randomly displaced supercells, with Born charges found by perturbation theory with r²SCAN.", "The strongest bonds set the cubic forces' share, which says little of a loosely held atom.", "The carriers' medians are weighted by the heat that each mode carries, and that of the free path needn't be the product of the other two. These medians follow whichever modes still carry the heat, so more scattering can raise them.", "Branches are counted from the lowest at each wavevector.", "The phonons' mesh has 1,377 wavevectors, and a listed mode's share of the heat is that of all its equivalent wavevectors together. The modes nearest Γ also stand for the longer waves that the mesh misses, so their shares, and those of the lowest frequencies, depend on the mesh.", "Tunnelling between branches is in the conductivity, and is left out of the shares of the heat and of the medians.", "An element's sites are numbered in the order in which the structure lists them.", "Wavevectors q are in the reciprocal axes of the conventional cell.", "The values leave out spin–orbit coupling.", "The remaining notes are on the crystal's structure and ground state.", "The gap in r²SCAN+rVV10 is typically 20 to 30% too narrow, by our tests.", "With spin–orbit coupling a gap in r²SCAN+rVV10 is usually too narrow, so it needn't be nearer the real one than the gap without."], "caution": "Some of these results are doubtful; see the notes after them.", "values": {"conductivity_W_per_m_K": 1.6, "conductivity_by_axis_W_per_m_K": {"a": 1.6, "b": 1.6, "c": 1.6}, "isotopically_pure_conductivity_W_per_m_K": 1.6, "conductivity_in_100_nm_grains_W_per_m_K": 1.2, "conductivity_by_axis_within_one_100_nm_grain_W_per_m_K": {"a": 1.1, "b": 1.2, "c": 1.2}, "frequency_below_which_heat_is_carried_in_100_nm_grains_cm-1": {"50%": 45, "90%": 89}, "percent_of_heat_by_the_lowest_three_branches_in_100_nm_grains": 70, "lattice_thermal_diffusivity_mm2_per_s": 1.4, "isochoric_heat_capacity_MJ_per_m3_K": 1.14, "heat_carriers": {"median_free_path_nm": 18, "median_speed_km_per_s": 1.8, "median_lifetime_ps": 10, "percent_of_heat_capacity_that_carries_half_the_heat": 1.5}, "frequency_below_which_heat_is_carried_cm-1": {"50%": 36, "90%": 82}, "percent_of_heat_by_frequency_cm-1": {"0 to 10": 2, "10 to 20": 25, "20 to 30": 15, "30 to 40": 14, "40 to 50": 13, "50 to 60": 12, "60 to 70": 6, "70 to 80": 3, "80 to 90": 4, "90 to 100": 3, "over 100": 4}, "percent_of_heat_by_branch": {"1": 39, "2": 19, "3": 19, "4": 3, "5": 3, "6": 2, "7 to 24": 14}, "modes_that_carry_the_most_heat": [{"branch": 1, "at": "q = (0, 1/17, 1/9)", "equivalent_wavevectors": 4, "frequency_cm-1": 12, "speed_km_per_s": 1.8, "lifetime_ps": 200, "percent_of_heat": 3.0}, {"branch": 1, "at": "q = (1/9, 1/17, 0)", "equivalent_wavevectors": 4, "frequency_cm-1": 12, "speed_km_per_s": 1.8, "lifetime_ps": 190, "percent_of_heat": 2.9}, {"branch": 3, "at": "q = (1/9, 0, 0)", "equivalent_wavevectors": 2, "frequency_cm-1": 18, "speed_km_per_s": 3.6, "lifetime_ps": 73, "percent_of_heat": 2.6}, {"branch": 3, "at": "q = (0, 0, 1/9)", "equivalent_wavevectors": 2, "frequency_cm-1": 17, "speed_km_per_s": 3.6, "lifetime_ps": 70, "percent_of_heat": 2.5}, {"branch": 1, "at": "q = (0, 1/17, 0)", "equivalent_wavevectors": 2, "frequency_cm-1": 8, "speed_km_per_s": 1.8, "lifetime_ps": 230, "percent_of_heat": 1.9}, {"branch": 1, "at": "q = (1/9, 0, −1/9)", "equivalent_wavevectors": 2, "frequency_cm-1": 10, "speed_km_per_s": 1.8, "lifetime_ps": 210, "percent_of_heat": 1.9}, {"branch": 2, "at": "q = (1/9, 0, −1/9)", "equivalent_wavevectors": 2, "frequency_cm-1": 10, "speed_km_per_s": 1.8, "lifetime_ps": 160, "percent_of_heat": 1.5}, {"branch": 3, "at": "q = (0, 1/17, 0)", "equivalent_wavevectors": 2, "frequency_cm-1": 16, "speed_km_per_s": 3.8, "lifetime_ps": 34, "percent_of_heat": 1.2}], "heat_capacity_weighted_anharmonic_linewidth_percent_of_frequency": 5.0, "that_linewidth_without_four_phonon_scattering_percent": 3.2, "cubic_forces_at_classical_thermal_displacements_percent_of_harmonic": 27, "four_phonon_percent_of_heat_carrying_phonons_scattering": 14, "tunnelling_percent_of_conductivity": 10}, "structure": {"cell": {"a": 8.081, "b": 4.663, "c": 8.099, "beta": 109.42}, "sites": [["Ba", "2m", 0.2521, 0, 0.7372], ["Ba", "2n", 0.2626, 0.5, 0.2683], ["Te", "1a", 0, 0, 0], ["Se", "1e", 0.5, 0.5, 0], ["S", "1f", 0, 0.5, 0.5], ["S", "1g", 0.5, 0, 0.5]], "relaxed_in": "r²SCAN+rVV10", "starting_structure": "a calculated one from the Alexandria database"}, "ground_state": {"method": "r²SCAN+rVV10", "program": "dft", "energy_above_hull_meV_per_atom": 29, "magnetic_order": "none"}, "notes_on_the_results": {"notes": ["The conductivity would be 17% higher without four-phonon scattering, and 1% lower in the relaxation-time approximation.", "Our own correction for the longest sound waves, which phono3py's mesh samples poorly, gives 9% of the conductivity.", "The grains' walls are taken to scatter every phonon. The conductivity in grains includes 0.16 W/(m K) of tunnelling, which was calculated again with the walls' scattering added to the modes' widths. The values by axis within one grain include tunnelling.", "Tunnelling isn't calculated again for the mean values without four-phonon scattering and with one isotope of each element, but is held at 0.16 W/(m K).", "By the fitted force constants, the lowest optical mode at Γ is 53 cm⁻¹, with 66% of its kinetic energy on Ba (41% on Ba1 and 25% on Ba2) and 20% on Te; and the lowest mode of the waves that double the cell, at q = (1/2, 0, 1/2), is 38 cm⁻¹, moving the atoms mostly along b, with 60% of its kinetic energy on Ba (59% on Ba2) and 34% on Te. Under 40 cm⁻¹ the fit can be off by tens of cm⁻¹, and can hide a weak instability. A mode can be low because its atoms are heavy, so these shares needn't show which atom is held most loosely.", "At 600 K its phonons are strongly damped. Heat then also shifts their frequencies, which is left out, and can change the value by a third or more.", "A separate calculation of its harmonic spectrum, by frozen waves, found no imaginary mode at its own wavevectors."]}, "run_times": {"this_property": ["Drawing of randomly displaced supercells: 2 s on 4 vCPUs (AMD EPYC).", "r²SCAN+rVV10 single point, 118 runs: from 5 s (32 atoms, 2×2×2 k-mesh) to 21 s (40 atoms, 12 k-points) on 16 vCPUs (AMD EPYC), summing to 23 min.", "r²SCAN+rVV10 single point, 64 runs: from 12 s (32 atoms, 4 k-points) to 25 s (24 atoms, 2×2×2 k-mesh) on 4 vCPUs (AMD EPYC), summing to 21 min.", "r²SCAN DFPT permittivity and Born charges with their ground state (8 atoms, 54 k-points, further k-points of its own for the field's response): 29 s on 16 vCPUs (AMD EPYC).", "phono3py and FourPhonon, phonon Boltzmann transport with three-phonon scattering and randomly sampled four-phonon processes, after a fit of force constants to given forces (8 atoms, 1,377 three-phonon q-points): 7.3 min on 16 vCPUs (AMD EPYC).", "Together these used 9.7 vCPU-hours."]}}